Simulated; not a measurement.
{"formula": "Mn2Rh9Zn", "space_group": "P4/mmm", "property": "altermagnetism and spin splitting", "method": {"name": "r²SCAN", "program": "dft", "known_error": "Its classing of a given order agreed with a second analysis for all 137 antiferromagnets in our tests, so it is as sure as the calculated order and structure."}, "notes": ["The remaining notes are on the crystal's structure and ground state.", "r²SCAN can give a metal moments that are too large, or that the real one lacks, and can choose the wrong order."], "caution": "The crystal's structure or ground state is in some doubt; see the notes after the results.", "values": {"is_altermagnet": false, "largest_spin_moment_within_a_sphere_μB": 3.68}, "structure": {"cell": {"a": 3.803, "c": 11.355}, "sites": [["Mn", "2g", 0, 0, 0.3321], ["Rh", "1c", 0.5, 0.5, 0], ["Rh", "2e", 0, 0.5, 0.5], ["Rh", "2h", 0.5, 0.5, 0.3339], ["Rh", "4i", 0, 0.5, 0.1675], ["Zn", "1a", 0, 0, 0]], "relaxed_in": "r²SCAN", "starting_structure": "a calculated one from the Alexandria database"}, "ground_state": {"method": "r²SCAN", "program": "dft", "energy_above_hull_meV_per_atom": 48, "magnetic_order": "antiferromagnetic"}, "notes_on_the_results": {"notes": ["In the calculated order, spins are opposed in 2/5 of the Mn–Mn pairs at 3.80 Å and in 3/4 at 5.38 Å. The real crystal's pattern can be another.", "It isn't an altermagnet, since a translation takes one spin's atoms to the other's, which makes the two spins' bands the same at every k-point. None of the orders that were searched is one.", "The remaining notes are on the crystal's structure and ground state.", "In its magnetic order, a distortion strains the crystal by up to 0.2%, which is averaged out in the structure that is given."]}}